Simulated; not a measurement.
{"formula": "Sc4S", "space_group": "R-3m", "property": "vacancy", "of": {"defect": "S vacancy", "charge": 0}, "method": {"name": "r²SCAN supercell, relaxed in a fixed cell", "program": "dft", "known_error": "In 25 pure metals the vacancy's energy was 0.3 eV from the measured one on average and up to 1.1 eV off; no alloy or metallic compound was checked, and of magnetic compounds only two oxides, whose O vacancies were 0.3 and 0.9 eV too high."}, "notes": ["It is in an antiferromagnetic supercell of 90 atoms that repeats every 10.3 Å.", "In the compound the chemical potential of S is at most its element's, and wherever it is lower, the vacancy costs less by as much.", "The remaining notes are on the crystal's structure and ground state.", "r²SCAN can give a metal moments that are too large, or that the real one lacks, and can choose the wrong order."], "values": {"formation_energy_with_its_atom_put_in_its_element_eV": 4.5, "the_same_with_no_atom_moved_eV": 4.58, "element_as": "orthorhombic S₈ (space group Fddd)", "change_of_net_moment_muB": 0.0}, "structure": {"cell": {"a": 3.438, "c": 33.465}, "sites": [["Sc", "6c", 0, 0, 0.2056], ["Sc", "6c", 0, 0, 0.381], ["S", "3a", 0, 0, 0]], "relaxed_in": "r²SCAN", "starting_structure": "a calculated one from the Alexandria database"}, "ground_state": {"method": "r²SCAN", "program": "dft", "energy_above_hull_meV_per_atom": 63, "magnetic_order": "antiferromagnetic"}, "notes_on_the_results": {"notes": ["Relaxing moves the nearest atoms: 6 Sc by 0.05 Å inwards.", "A learned potential (PET-OMat) gave DFT its first guess, and found no other low minimum by pushing the atoms around this vacancy."]}, "run_times": {"this_property": ["The learned potential PET-OMat, relaxations of a supercell with a vacancy (89 atoms, 1 defect position): 43 s on 16 vCPUs (AMD EPYC).", "r²SCAN relaxation in a fixed cell, 2 runs (9 k-points, spin-polarised): 4.2 min (90 atoms, 4 steps) and 6.2 min (89 atoms, 3 steps) on 16 vCPUs.", "r²SCAN single point, 4 runs (spin-polarised): from 32 s (10 atoms, 81 k-points) to 22 min (89 atoms, 72 k-points) on 16 vCPUs, summing to 29 min.", "Together these used 11 vCPU-hours.", "Its runs, timed or not, include those on the perfect crystal, but not any shared ones behind its element's energy."]}}